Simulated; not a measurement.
{"formula": "ZrSi", "space_group": "Pnma", "property": "core-level shift in X-ray photoemission", "of": {"line": "Zr 3d", "reference": "zirconium, in space group 194"}, "method": {"name": "r²SCAN without spin–orbit coupling, with a core electron lifted to the Fermi level on one atom in a supercell of 32 atoms, and the valence electrons relaxed (ΔSCF). Our own script subtracts the reference crystal's result", "program": "VASP 6.6.1", "known_error": "In our tests on 43 lines of metals it missed the measured shifts by 0.3 eV on average, and Pd's and Pt's in intermetallics were about 0.6 too high."}, "notes": ["A positive shift is a higher binding energy than the reference's. The initial-state part is from the level's depth in the ground state, and the screening part is positive where the hole is screened less well than in the reference. Satellites, vibrations and surfaces are left out.", "The level's depth is from the crystal's own cell, and the screening part from two runs of the supercell with the same settings, with the hole and without. There the hole's atom is a species of its own, and the others may have softer PAW files.", "The reference was calculated at its measured structure."], "values": {"binding_energy_from_the_fermi_level_eV": 178.99, "binding_energy_shift_eV": 0.19, "initial_state_part_eV": -0.05, "screening_part_eV": 0.24, "counted_from": "the Fermi level", "reference_counted_from": "the Fermi level"}, "structure": {"cell": {"a": 7.006, "b": 3.794, "c": 5.317}, "sites": [["Zr", "4c", 0.1755, 0.25, 0.125], ["Si", "4c", 0.0428, 0.25, 0.637]], "relaxed_in": "r²SCAN", "starting_structure": "a calculated one from the Materials Project"}, "ground_state": {"method": "r²SCAN", "program": "our DFT code", "energy_above_hull_meV_per_atom": 0, "magnetic_order": "none"}, "run_times": {"this_property": ["VASP, r²SCAN ground state with its core levels, 2 runs: 45 s (2 atoms, 5,733 k-points) and 63 s (8 atoms, 630 k-points) on 16 vCPUs.", "VASP, r²SCAN ΔSCF core-level binding energy from a ground state and a core-hole run, 2 runs: 4.5 min (32 atoms, 45 k-points) and 9.2 min (36 atoms, 48 k-points) on 16 vCPUs.", "Together these used 4.1 vCPU-hours.", "Its runs, timed or not, include those on its reference."]}}